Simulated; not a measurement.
{"formula": "Ba8Sn2P", "space_group": "C2/m", "property": "magnetic ground state among collinear orders", "method": {"name": "r²SCAN", "program": "dft", "known_error": "On metals with no moment on V to Ni or in an f shell in our tests, it told rightly whether a magnet has a net moment or is an antiferromagnet in 4 of 7, gave moments to 7 of 18 that have no magnetic order, and made weak magnets' moments several times too large. Its competing phases and elements may have used any of our builds. Put on one zero, their energies agreed within 0.13 meV per atom in nine of ten, but about one magnetic run in fifty ended in another state."}, "notes": ["The moments are spins alone, and a site's is that within a sphere whose radius is about 0.4 of its atom's shortest bond.", "A label such as Ba1 counts that element's sites, in the structure's order.", "The values leave out spin–orbit coupling."], "caution": "Some of these results are doubtful; see the notes after them.", "values": {"magnetic_order": "antiferromagnetic", "kind_of_order_is_decided_in_this_method": false, "net_moment_μB_per_formula_unit": 0.0, "site_moments_μB": {"Ba1": [0.03, -0.03], "Ba2": [0.09, -0.09], "Ba3": [0.09, -0.09]}, "list_of_orders": [{"order": "the ground state's order (spins opposed in all of the Ba3–Ba3 pairs at 3.94 Å and all at 6.10 Å)", "energy_meV_per_magnetic_atom": -42}, {"order": "spins opposed in all of the Ba3–Ba3 pairs at 3.94 Å and none at 6.10 Å", "energy_meV_per_magnetic_atom": -38}, {"order": "parallel spins", "energy_meV_per_magnetic_atom": -37}, {"order": "parallel spins (0.2 μB on Ba)", "energy_meV_per_magnetic_atom": 0}]}, "structure": {"cell": {"a": 23.098, "b": 5.582, "c": 7.862, "beta": 105.66}, "sites": [["Ba", "4i", 0.0902, 0, 0.4177], ["Ba", "4i", 0.1553, 0, 0.9815], ["Ba", "4i", 0.2731, 0, 0.6841], ["Ba", "4i", 0.4681, 0, 0.1839], ["Sn", "4i", 0.323, 0, 0.2753], ["P", "2a", 0, 0, 0]], "relaxed_in": "r²SCAN", "starting_structure": "a calculated one from the Alexandria database"}, "ground_state": {"method": "r²SCAN", "program": "dft", "energy_above_hull_meV_per_atom": 65}, "notes_on_the_results": {"notes": ["By their coarse meshes of k-points, the list's energies can be several meV off.", "The magnetic order is undecided, since the lowest states are too close to rank with confidence. One of them has a net moment of 1.9 μB per formula unit, and the values are for another. Spins are parallel out to 3.88 Å, and opposed in all of the Ba3–Ba3 pairs at 3.96 Å and in all of the Ba2–Ba3 pairs at 4.04 Å. DFT often gives a metal weak moments that the real one lacks, so this one's may not be real.", "This is the lowest state found from 27 collinear starts. The list's distances and energies, per magnetic atom, are from rougher runs with fewer k-points, on the structure relaxed from parallel spins. With the two compared states relaxed and with the full k-points, this state lies 3.8 meV per magnetic atom below parallel spins. Most of the moment lies outside the spheres of the atoms that count as magnetic, so these energies aren't couplings between those atoms' spins. The list leaves out further states, from −37 up. The atoms that count as magnetic here are half of the Ba."]}}